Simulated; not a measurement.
{"formula": "MnPtGa", "space_group": "P6_3/mmc", "property": "surface energy and work function", "of": {"face": "(1 0 -1 0)", "terminations": ["2 Mn, with PtGa at 1.25 Å beneath it as cut", "PtGa, with PtGa at 1.25 Å beneath it as cut"]}, "method": {"name": "r²SCAN on a slab", "program": "dft", "known_error": "In our r²SCAN tests on four faces of Fe and Ni, work functions were 0.25 to 1.0 eV too low, and Fe's mean surface energy matched measurement; other magnets' are untested."}, "notes": ["The slab was started in the crystal's magnetic order, and no other was tried at the face.", "The surface stress is rough: in our test on one face of a metal, it went from 0.8 to 1.9 N/m with the mesh and the thickness.", "The moments are sizes, for each element's outermost atoms, however deep those lie. Each is within a sphere whose radius is about 0.4 of its atom's shortest bond, so a change in that bond at the face changes the value by that alone.", "The cut breaks 24.9 Mn–Ga (2.86 Å), 24.9 Mn–Pt (2.86 Å) and 8.3 Pt–Ga (2.50 Å) bonds per nm², for the two new faces together.", "The slab's two sides differ, so its energy and stress are their means, and any pair of numbers is in the order of the terminations.", "The slab is bare and stoichiometric. A learned potential (PET-OMat) chose its cut and starting positions, from which r²SCAN relaxed it, with its middle held. A reconstruction may have been missed, and no other thickness was tried.", "The values leave out spin–orbit coupling.", "The remaining notes are on the crystal's structure and ground state.", "r²SCAN can give a metal moments that are too large, or that the real one lacks, and can choose the wrong order.", "r²SCAN's large moments on Mn made several metals' volumes over 5% too large in our tests."], "values": {"mean_surface_energy_J_per_m2": 1.74, "work_function_eV": [3.84, 4.45], "mean_tensile_surface_stress_averaged_over_directions_N_per_m": 1.3, "outer_atoms_move_out_from_slab_middle_A": [{"Mn": -0.23}, {"Pt": -0.16, "Ga": -0.06}], "moment_within_spheres_of_topmost_atoms_μB": [{"Mn": 4.11}, {"Mn": 4.03}], "their_moment_within_spheres_in_the_crystal_μB": [{"Mn": 4.03}, {"Mn": 4.03}]}, "structure": {"cell": {"a": 4.326, "c": 5.577}, "sites": [["Mn", "2a", 0, 0, 0], ["Pt", "2c", "1/3", "2/3", 0.25], ["Ga", "2d", "1/3", "2/3", 0.75]], "relaxed_in": "r²SCAN", "starting_structure": "a measured one from the Crystallography Open Database", "slab": {"atoms": 18, "thickness_A": 11.2, "surface_cell": {"a": 4.33, "b": 5.58, "gamma": 90.0}}}, "ground_state": {"method": "r²SCAN", "program": "dft", "energy_above_hull_meV_per_atom": 0, "magnetic_order": "ferromagnetic"}, "notes_on_the_results": {"notes": ["Another cut of this face gives 1.75 J/m²."]}, "run_times": {"this_property": ["The learned potential PET-OMat, first guess at the structure, which DFT may not use (6 atoms): 10 s on 4 vCPUs (Intel Xeon).", "The learned potential PET-OMat, screening and relaxations of candidate slabs, 3 runs (at most 96 atoms): from 34 s (1 face) to 3.5 min (13 faces) on 16 vCPUs, summing to 4.7 min.", "r²SCAN relaxation in a fixed cell (12 atoms, 81 k-points, spin-polarised, cell with vacuum, 5 steps): 49 s on 4 vCPUs (Intel Xeon 6975P-C).", "r²SCAN relaxation in a fixed cell (24 atoms, 45 k-points, spin-polarised, cell with vacuum, 5 steps): 5 s on one H100 GPU.", "r²SCAN relaxation in a fixed cell, 4 runs (spin-polarised, cell with vacuum): from 42 s (18 atoms, 63 k-points, 5 steps) to 2.9 min (24 atoms, 81 k-points, 5 steps) on 16 vCPUs (AMD EPYC), summing to 7.8 min.", "r²SCAN single point, 4 runs (spin-polarised): from 21 s (6 atoms, 2,028 k-points) to 4.2 min (6 atoms, 2,184 k-points) on 4 vCPUs, summing to 7.9 min.", "r²SCAN single point, 2 runs (spin-polarised): 4 s (12 atoms, 1,248 k-points) and 5 s (24 atoms, 104 k-points, cell with vacuum) on one H100 GPU.", "r²SCAN single point, 6 runs (spin-polarised): from 54 s (12 atoms, 1,260 k-points) to 3.7 min (24 atoms, 104 k-points, cell with vacuum) on 16 vCPUs (AMD EPYC), summing to 12 min.", "Together these used 7.1 vCPU-hours and 13 s of an H100.", "These runs were for 6 cuts of its faces together."]}}